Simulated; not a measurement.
{"material": "amorphous Si₀.₉Nb₀.₁O₂.₀₅ on GaN", "family": "amorphous insulators on GaN and silicon carbide", "design": {"channel": "GaN", "host": "Si", "guest": "Nb", "share": 0.1, "nitrogen": 0}, "what": "one periodic stack of amorphous Si₀.₉Nb₀.₁O₂.₀₅ and GaN(0001), with two interfaces", "formula": "Ga120Nb4H18N120O89Si35", "method": "Quenched from the melt with the learned potential PET-MAD, and partly relaxed in r²SCAN with the channel's inner planes held. The barriers use this stack's line-up, HSE06 edges for the channel, and dielectric-dependent PBE0 edges for the vibrating glass. The channel is two mirrored halves, whose backs are capped with hydrogen and face each other across a gap.", "check_against_measurements": {"summary": "Barriers for holes were compared with 18 photoemission values from three groups, mostly of simple oxides on GaN. A change of insulator within one group's values was 0.63 eV off, against 1.03 eV for predicting no change, but among the metal oxides alone it was hardly better than predicting no change. Barriers for electrons failed the same check (1.6 eV off, no better than no change), and oxynitrides, the interface's own dipole and the other properties are unchecked.", "properties": {"barrier for holes": {"bar": "missed, with an error in a change of 0.63 eV, where 0.5 was allowed and predicting no change gives 1.03", "least_change_taken_as_resolved": "0.65 eV"}}, "failed": {"barrier for electrons": "an error in a change of 1.63 eV, against a bar of 0.50 and 1.60 for predicting no change"}}, "known_limit": "Against 12 measured cases on GaN and SiC, ten of this method's conduction edges were within about 0.8 eV, as often high as low. MgO's was about 3 eV too low, and that of an oxide of Al and Ti 1.5 eV too high. So a change in the barrier for electrons between insulators was no better than predicting none.", "caveats": ["By our own rule, a cell is partly crystallised if its cations' strongest Bragg peak is over half a perfect crystal's. Glassy ones have 0.15 to 0.4 of it, and some lie between.", "The hybrid's gaps of these glasses can miss those of real films by about 2 eV either way. Silica's is 9.9 eV against a measured 8.9 (Afanas'ev and Stesmans, 2000), and MgO's barriers on GaN are 2.3 eV for holes and 0.1 for electrons, against a measured 1.2 and 2.8 (Supardan and colleagues, 2019)."], "against_photoemission": "This very pair wasn't compared. In the check's SiO₂ on GaN, the barrier for holes is within 0.1 eV of the median of 2 series of measurements (whose values span 1.2 eV). This design may miss by another amount.", "quench_ps": 13.8, "partly_crystallised": false, "strongest_bragg_peak_of_the_cations": 0.195, "barriers_ev": {"electrons": 3.439, "holes": 2.019}, "r2scan_gap_at_one_k_point_ev": 0.138, "largest_force_left_ev_angstrom": 0.04, "structure_from_learned_potential": {"lattice_angstrom": [[9.567, 5.524, 0.0], [-9.567, 5.524, 0.0], [0.0, 0.0, 49.214]], "sites_fractional": [["Ga", 0.9909, 0.4975, 0.574], ["Ga", 0.1677, 0.844, 0.5734], ["Ga", 0.9951, 0.9994, 0.572], ["Ga", 0.1523, 0.3239, 0.5722], ["Ga", 0.329, 0.6648, 0.5647], ["Ga", 0.3314, 0.1732, 0.5718], ["Ga", 0.5002, 0.5007, 0.5686], ["Ga", 0.6683, 0.8329, 0.5686], ["Ga", 0.4955, 0.9973, 0.566], ["Ga", 0.6646, 0.3235, 0.5727], ["Ga", 0.8318, 0.6658, 0.5713], ["Ga", 0.8294, 0.165, 0.5673], ["N", 0.1626, 0.6697, 0.5598], ["N", 0.3308, 0.0057, 0.5571], ["N", 0.1629, 0.1656, 0.5574], ["N", 0.3252, 0.4937, 0.5585], ["N", 0.4971, 0.8266, 0.5555], ["N", 0.503, 0.3343, 0.558], ["N", 0.6658, 0.6632, 0.5559], ["N", 0.8311, 0.9994, 0.5558], ["N", 0.6645, 0.1646, 0.5549], ["N", 0.8269, 0.4948, 0.5582], ["N", 0.999, 0.835, 0.5583], ["N", 0.9949, 0.3374, 0.5569], ["Ga", 0.1634, 0.6671, 0.518], ["Ga", 0.3316, 0.0011, 0.5176], ["Ga", 0.166, 0.1661, 0.5181], ["Ga", 0.3317, 0.4972, 0.5173], ["Ga", 0.5011, 0.8331, 0.5161], ["Ga", 0.5012, 0.3325, 0.5181], ["Ga", 0.6675, 0.6659, 0.517], ["Ga", 0.8341, 0.0001, 0.5169], ["Ga", 0.6674, 0.168, 0.5164], ["Ga", 0.8319, 0.4985, 0.5186], ["Ga", 0.9997, 0.834, 0.5185], ["Ga", 0.9998, 0.3349, 0.5177], ["N", 0.0, 0.5, 0.5043], ["N", 0.1667, 0.8333, 0.5043], ["N", 0.0, 0.0, 0.5043], ["N", 0.1667, 0.3333, 0.5043], ["N", 0.3333, 0.6667, 0.5043], ["N", 0.3333, 0.1667, 0.5043], ["N", 0.5, 0.5, 0.5043], ["N", 0.6667, 0.8333, 0.5043], ["N", 0.5, 0.0, 0.5043], ["N", 0.6667, 0.3333, 0.5043], ["N", 0.8333, 0.6667, 0.5043], ["N", 0.8333, 0.1667, 0.5043], ["Ga", 0.0, 0.5, 0.4646], ["Ga", 0.1667, 0.8333, 0.4646], ["Ga", 0.0, 0.0, 0.4646], ["Ga", 0.1667, 0.3333, 0.4646], ["Ga", 0.3333, 0.6667, 0.4646], ["Ga", 0.3333, 0.1667, 0.4646], ["Ga", 0.5, 0.5, 0.4646], ["Ga", 0.6667, 0.8333, 0.4646], ["Ga", 0.5, 0.0, 0.4646], ["Ga", 0.6667, 0.3333, 0.4646], ["Ga", 0.8333, 0.6667, 0.4646], ["Ga", 0.8333, 0.1667, 0.4646], ["N", 0.1667, 0.6667, 0.4516], ["N", 0.3333, 1.0, 0.4516], ["N", 0.1667, 0.1667, 0.4516], ["N", 0.3333, 0.5, 0.4516], ["N", 0.5, 0.8333, 0.4516], ["N", 0.5, 0.3333, 0.4516], ["N", 0.6667, 0.6667, 0.4516], ["N", 0.8333, 1.0, 0.4516], ["N", 0.6667, 0.1667, 0.4516], ["N", 0.8333, 0.5, 0.4516], ["N", 0.0, 0.8333, 0.4516], ["N", 1.0, 0.3333, 0.4516], ["Ga", 0.1667, 0.6667, 0.4118], ["Ga", 0.3333, 1.0, 0.4118], ["Ga", 0.1667, 0.1667, 0.4118], ["Ga", 0.3333, 0.5, 0.4118], ["Ga", 0.5, 0.8333, 0.4118], ["Ga", 0.5, 0.3333, 0.4118], ["Ga", 0.6667, 0.6667, 0.4118], ["Ga", 0.8333, 1.0, 0.4118], ["Ga", 0.6667, 0.1667, 0.4118], ["Ga", 0.8333, 0.5, 0.4118], ["Ga", 0.0, 0.8333, 0.4118], ["Ga", 1.0, 0.3333, 0.4118], ["N", 0.0, 0.5, 0.3988], ["N", 0.1667, 0.8333, 0.3988], ["N", 0.0, 0.0, 0.3988], ["N", 0.1667, 0.3333, 0.3988], ["N", 0.3333, 0.6667, 0.3988], ["N", 0.3333, 0.1667, 0.3988], ["N", 0.5, 0.5, 0.3988], ["N", 0.6667, 0.8333, 0.3988], ["N", 0.5, 0.0, 0.3988], ["N", 0.6667, 0.3333, 0.3988], ["N", 0.8333, 0.6667, 0.3988], ["N", 0.8333, 0.1667, 0.3988], ["Ga", 0.0, 0.5, 0.359], ["Ga", 0.1667, 0.8333, 0.359], ["Ga", 0.0, 0.0, 0.359], ["Ga", 0.1667, 0.3333, 0.359], ["Ga", 0.3333, 0.6667, 0.359], ["Ga", 0.3333, 0.1667, 0.359], ["Ga", 0.5, 0.5, 0.359], ["Ga", 0.6667, 0.8333, 0.359], ["Ga", 0.5, 0.0, 0.359], ["Ga", 0.6667, 0.3333, 0.359], ["Ga", 0.8333, 0.6667, 0.359], ["Ga", 0.8333, 0.1667, 0.359], ["N", 0.1667, 0.6667, 0.346], ["N", 0.3333, 1.0, 0.346], ["N", 0.1667, 0.1667, 0.346], ["N", 0.3333, 0.5, 0.346], ["N", 0.5, 0.8333, 0.346], ["N", 0.5, 0.3333, 0.346], ["N", 0.6667, 0.6667, 0.346], ["N", 0.8333, 1.0, 0.346], ["N", 0.6667, 0.1667, 0.346], ["N", 0.8333, 0.5, 0.346], ["N", 0.0, 0.8333, 0.346], ["N", 1.0, 0.3333, 0.346], ["H", 0.3333, 1.0, 0.3253], ["H", 0.1667, 0.1667, 0.3253], ["H", 0.3333, 0.5, 0.3253], ["H", 0.5, 0.8333, 0.3253], ["H", 0.6667, 0.6667, 0.3253], ["H", 0.6667, 0.1667, 0.3253], ["H", 0.8333, 0.5, 0.3253], ["H", 0.0, 0.8333, 0.3253], ["H", 1.0, 0.3333, 0.3253], ["Ga", 0.9924, 0.4999, 0.0017], ["Ga", 0.1682, 0.8298, 0.0058], ["Ga", 0.9998, 0.9999, 0.003], ["Ga", 0.1598, 0.3293, 0.9999], ["Ga", 0.3269, 0.6731, 0.0022], ["Ga", 0.3274, 0.1645, 0.9996], ["Ga", 0.4939, 0.5001, 0.9973], ["Ga", 0.6655, 0.8409, 0.0022], ["Ga", 0.4992, 0.0026, 0.9981], ["Ga", 0.6638, 0.3402, 0.0013], ["Ga", 0.828, 0.6665, 0.9997], ["Ga", 0.8245, 0.1617, 0.0018], ["N", 0.1572, 0.6605, 0.0158], ["N", 0.3326, 0.0002, 0.0128], ["N", 0.1642, 0.1667, 0.0145], ["N", 0.3273, 0.5017, 0.011], ["N", 0.4965, 0.8373, 0.0139], ["N", 0.4921, 0.334, 0.012], ["N", 0.6588, 0.667, 0.0119], ["N", 0.8369, 0.0031, 0.0149], ["N", 0.6637, 0.1698, 0.013], ["N", 0.8305, 0.5061, 0.0151], ["N", 0.0002, 0.8324, 0.0133], ["N", 0.9932, 0.3304, 0.0123], ["Ga", 0.1653, 0.6649, 0.0547], ["Ga", 0.335, 0.0016, 0.053], ["Ga", 0.167, 0.167, 0.0534], ["Ga", 0.3331, 0.4999, 0.052], ["Ga", 0.4997, 0.8346, 0.0532], ["Ga", 0.4988, 0.3338, 0.0523], ["Ga", 0.6651, 0.6658, 0.0523], ["Ga", 0.834, 0.0007, 0.0541], ["Ga", 0.6662, 0.167, 0.0528], ["Ga", 0.8333, 0.5012, 0.0536], ["Ga", 0.999, 0.8325, 0.0535], ["Ga", 0.9995, 0.3328, 0.0527], ["N", 0.0, 0.5, 0.0658], ["N", 0.1667, 0.8333, 0.0658], ["N", 0.0, 0.0, 0.0658], ["N", 0.1667, 0.3333, 0.0658], ["N", 0.3333, 0.6667, 0.0658], ["N", 0.3333, 0.1667, 0.0658], ["N", 0.5, 0.5, 0.0658], ["N", 0.6667, 0.8333, 0.0658], ["N", 0.5, 0.0, 0.0658], ["N", 0.6667, 0.3333, 0.0658], ["N", 0.8333, 0.6667, 0.0658], ["N", 0.8333, 0.1667, 0.0658], ["Ga", 0.0, 0.5, 0.1055], ["Ga", 0.1667, 0.8333, 0.1055], ["Ga", 0.0, 0.0, 0.1055], ["Ga", 0.1667, 0.3333, 0.1055], ["Ga", 0.3333, 0.6667, 0.1055], ["Ga", 0.3333, 0.1667, 0.1055], ["Ga", 0.5, 0.5, 0.1055], ["Ga", 0.6667, 0.8333, 0.1055], ["Ga", 0.5, 0.0, 0.1055], ["Ga", 0.6667, 0.3333, 0.1055], ["Ga", 0.8333, 0.6667, 0.1055], ["Ga", 0.8333, 0.1667, 0.1055], ["N", 0.1667, 0.6667, 0.1186], ["N", 0.3333, 1.0, 0.1186], ["N", 0.1667, 0.1667, 0.1186], ["N", 0.3333, 0.5, 0.1186], ["N", 0.5, 0.8333, 0.1186], ["N", 0.5, 0.3333, 0.1186], ["N", 0.6667, 0.6667, 0.1186], ["N", 0.8333, 1.0, 0.1186], ["N", 0.6667, 0.1667, 0.1186], ["N", 0.8333, 0.5, 0.1186], ["N", 0.0, 0.8333, 0.1186], ["N", 1.0, 0.3333, 0.1186], ["Ga", 0.1667, 0.6667, 0.1583], ["Ga", 0.3333, 1.0, 0.1583], ["Ga", 0.1667, 0.1667, 0.1583], ["Ga", 0.3333, 0.5, 0.1583], ["Ga", 0.5, 0.8333, 0.1583], ["Ga", 0.5, 0.3333, 0.1583], ["Ga", 0.6667, 0.6667, 0.1583], ["Ga", 0.8333, 1.0, 0.1583], ["Ga", 0.6667, 0.1667, 0.1583], ["Ga", 0.8333, 0.5, 0.1583], ["Ga", 0.0, 0.8333, 0.1583], ["Ga", 1.0, 0.3333, 0.1583], ["N", 0.0, 0.5, 0.1713], ["N", 0.1667, 0.8333, 0.1713], ["N", 0.0, 0.0, 0.1713], ["N", 0.1667, 0.3333, 0.1713], ["N", 0.3333, 0.6667, 0.1713], ["N", 0.3333, 0.1667, 0.1713], ["N", 0.5, 0.5, 0.1713], ["N", 0.6667, 0.8333, 0.1713], ["N", 0.5, 0.0, 0.1713], ["N", 0.6667, 0.3333, 0.1713], ["N", 0.8333, 0.6667, 0.1713], ["N", 0.8333, 0.1667, 0.1713], ["Ga", 0.0, 0.5, 0.2111], ["Ga", 0.1667, 0.8333, 0.2111], ["Ga", 0.0, 0.0, 0.2111], ["Ga", 0.1667, 0.3333, 0.2111], ["Ga", 0.3333, 0.6667, 0.2111], ["Ga", 0.3333, 0.1667, 0.2111], ["Ga", 0.5, 0.5, 0.2111], ["Ga", 0.6667, 0.8333, 0.2111], ["Ga", 0.5, 0.0, 0.2111], ["Ga", 0.6667, 0.3333, 0.2111], ["Ga", 0.8333, 0.6667, 0.2111], ["Ga", 0.8333, 0.1667, 0.2111], ["N", 0.1667, 0.6667, 0.2241], ["N", 0.3333, 1.0, 0.2241], ["N", 0.1667, 0.1667, 0.2241], ["N", 0.3333, 0.5, 0.2241], ["N", 0.5, 0.8333, 0.2241], ["N", 0.5, 0.3333, 0.2241], ["N", 0.6667, 0.6667, 0.2241], ["N", 0.8333, 1.0, 0.2241], ["N", 0.6667, 0.1667, 0.2241], ["N", 0.8333, 0.5, 0.2241], ["N", 0.0, 0.8333, 0.2241], ["N", 1.0, 0.3333, 0.2241], ["H", 0.3333, 1.0, 0.2448], ["H", 0.1667, 0.1667, 0.2448], ["H", 0.3333, 0.5, 0.2448], ["H", 0.5, 0.8333, 0.2448], ["H", 0.6667, 0.6667, 0.2448], ["H", 0.6667, 0.1667, 0.2448], ["H", 0.8333, 0.5, 0.2448], ["H", 0.0, 0.8333, 0.2448], ["H", 1.0, 0.3333, 0.2448], ["O", 0.4264, 0.006, 0.8064], ["Si", 0.5864, 0.6888, 0.6231], ["O", 0.6022, 0.3234, 0.8204], ["O", 0.3877, 0.5006, 0.6918], ["O", 0.2503, 0.2433, 0.7532], ["O", 0.2704, 0.5574, 0.9343], ["O", 0.9775, 0.5059, 0.9649], ["Si", 0.5701, 0.4028, 0.7963], ["Si", 0.6755, 0.3708, 0.9028], ["O", 0.6987, 0.4156, 0.9672], ["Si", 0.8751, 0.6298, 0.8012], ["O", 0.5524, 0.6548, 0.8999], ["Si", 0.6209, 0.1352, 0.9397], ["O", 0.6551, 0.2598, 0.6085], ["Si", 0.6357, 0.8654, 0.7005], ["O", 0.1295, 0.0133, 0.7236], ["O", 0.649, 0.6523, 0.6493], ["O", 0.991, 0.9183, 0.8684], ["Si", 0.9688, 0.9507, 0.7988], ["Si", 0.4072, 0.3719, 0.6265], ["Si", 0.198, 0.2197, 0.8911], ["O", 0.0027, 0.1641, 0.7277], ["O", 0.332, 0.8467, 0.6474], ["Si", 0.4883, 0.562, 0.8285], ["O", 0.6375, 0.5143, 0.6921], ["Si", 0.6569, 0.8722, 0.8117], ["O", 0.2018, 0.9067, 0.6084], ["O", 0.9426, 0.1497, 0.6514], ["O", 0.002, 0.0011, 0.9629], ["O", 0.3105, 0.3746, 0.9017], ["O", 0.3458, 0.9126, 0.8715], ["O", 0.642, 0.0192, 0.9232], ["Nb", 0.2685, 0.0713, 0.697], ["O", 0.6112, 0.7197, 0.7139], ["O", 0.4902, 0.4733, 0.7371], ["O", 0.0707, 0.1891, 0.8697], ["Si", 0.459, 0.9613, 0.7316], ["O", 0.898, 0.5941, 0.8334], ["Si", 0.1489, 0.1518, 0.9518], ["O", 0.345, 0.5326, 0.8431], ["O", 0.0529, 0.7183, 0.645], ["O", 0.9744, 0.5097, 0.6106], ["O", 0.502, 0.3057, 0.7707], ["O", 0.5893, 0.1322, 0.8526], ["O", 0.6984, 0.8037, 0.6035], ["O", 0.5219, 0.8228, 0.6765], ["O", 0.0757, 0.7431, 0.8844], ["O", 0.6898, 0.95, 0.9714], ["Si", 0.2512, 0.6063, 0.844], ["Si", 0.6538, 0.9014, 0.9399], ["Si", 0.5327, 0.5547, 0.708], ["O", 0.5245, 0.9838, 0.6012], ["O", 0.5908, 0.5646, 0.8529], ["O", 0.809, 0.1397, 0.6065], ["Si", 0.6395, 0.5929, 0.8836], ["O", 0.1132, 0.354, 0.6854], ["Nb", 0.4192, 0.527, 0.925], ["O", 0.8227, 0.244, 0.6977], ["O", 0.2528, 0.2234, 0.6838], ["O", 0.497, 0.7608, 0.9404], ["O", 0.2984, 0.753, 0.971], ["O", 0.4939, 0.5257, 0.6076], ["O", 0.8048, 0.6806, 0.887], ["O", 0.0979, 0.5066, 0.8321], ["O", 0.4528, 0.4343, 0.8089], ["Si", 0.4845, 0.9717, 0.7781], ["O", 0.7777, 0.2429, 0.9537], ["O", 0.8027, 0.5191, 0.6516], ["Si", 0.096, 0.0673, 0.8544], ["O", 0.2492, 0.1331, 0.8712], ["O", 0.5699, 0.7041, 0.8115], ["O", 0.4188, 0.214, 0.7198], ["O", 0.1351, 0.2793, 0.964], ["Nb", 0.4615, 0.9489, 0.84], ["O", 0.5266, 0.3784, 0.6463], ["Si", 0.967, 0.797, 0.8891], ["O", 0.3585, 0.9637, 0.7087], ["Si", 0.233, 0.7727, 0.8872], ["O", 0.7121, 0.3763, 0.8714], ["O", 0.8369, 0.3286, 0.8309], ["O", 0.3735, 0.8493, 0.7579], ["Si", 0.8969, 0.855, 0.9441], ["O", 0.8338, 0.7306, 0.9653], ["O", 0.0182, 0.0289, 0.7707], ["Si", 0.6497, 0.1151, 0.6167], ["O", 0.589, 0.4559, 0.9041], ["O", 0.3309, 0.755, 0.8294], ["O", 0.8218, 0.4525, 0.9197], ["O", 0.7137, 0.5532, 0.7918], ["O", 0.6068, 0.9414, 0.789], ["O", 0.475, 0.7404, 0.6286], ["Si", 0.9651, 0.1553, 0.6197], ["O", 0.2079, 0.9736, 0.6633], ["Si", 0.0973, 0.1175, 0.7432], ["Si", 0.9517, 0.4866, 0.8218], ["O", 0.4732, 0.5006, 0.9588], ["O", 0.3411, 0.2447, 0.6061], ["O", 0.8494, 0.6618, 0.6076], ["O", 0.5838, 0.2207, 0.9176], ["O", 0.6119, 0.0376, 0.6464], ["O", 0.9521, 0.7958, 0.7972], ["O", 0.2791, 0.1432, 0.9637], ["O", 0.0856, 0.3003, 0.6067], ["Si", 0.6851, 0.2909, 0.843], ["O", 0.7954, 0.9707, 0.6936], ["O", 0.5362, 0.0909, 0.7548], ["O", 0.8221, 0.9314, 0.8103], ["O", 0.6107, 0.9107, 0.8411], ["O", 0.2811, 0.7962, 0.919], ["O", 0.9932, 0.8466, 0.9209], ["Si", 0.1976, 0.8621, 0.6398], ["O", 0.1323, 0.1386, 0.9195], ["O", 0.9803, 0.0282, 0.6077], ["O", 0.7745, 0.8721, 0.9295], ["O", 0.506, 0.0642, 0.9633], ["O", 0.0846, 0.0468, 0.8224], ["O", 0.2375, 0.6368, 0.8763], ["Nb", 0.9285, 0.1769, 0.691], ["Si", 0.3298, 0.7233, 0.9408], ["Si", 0.4861, 0.8684, 0.648], ["O", 0.9482, 0.5378, 0.7905], ["Si", 0.6605, 0.516, 0.6596], ["O", 0.2972, 0.3941, 0.644], ["Si", 0.8268, 0.4135, 0.9512], ["Si", 0.2582, 0.3713, 0.6762], ["O", 0.5833, 0.9366, 0.7229], ["Si", 0.9206, 0.5998, 0.6277], ["Si", 0.4139, 0.3081, 0.7441]]}, "structure_after_r2scan": {"lattice_angstrom": [[9.567, 5.524, 0.0], [-9.567, 5.524, 0.0], [0.0, 0.0, 49.214]], "sites_fractional": [["Ga", 0.9963, 0.4975, 0.5729], ["Ga", 0.1725, 0.8433, 0.5736], ["Ga", 0.9994, 0.0001, 0.5717], ["Ga", 0.1582, 0.325, 0.5718], ["Ga", 0.3323, 0.6643, 0.5648], ["Ga", 0.3363, 0.1735, 0.5715], ["Ga", 0.5053, 0.5007, 0.5685], ["Ga", 0.672, 0.832, 0.5689], ["Ga", 0.501, 0.9973, 0.5666], ["Ga", 0.669, 0.3226, 0.5722], ["Ga", 0.8373, 0.6667, 0.5716], ["Ga", 0.8339, 0.165, 0.5676], ["N", 0.1664, 0.6699, 0.5591], ["N", 0.3364, 0.0059, 0.5574], ["N", 0.1679, 0.1661, 0.5572], ["N", 0.3305, 0.4942, 0.5585], ["N", 0.5008, 0.8256, 0.5556], ["N", 0.5075, 0.3345, 0.5577], ["N", 0.6703, 0.6627, 0.5558], ["N", 0.8343, 0.9992, 0.556], ["N", 0.6692, 0.1644, 0.5548], ["N", 0.8307, 0.4947, 0.5581], ["N", 0.0042, 0.8361, 0.5584], ["N", 0.9993, 0.3362, 0.5568], ["Ga", 0.1641, 0.6673, 0.5181], ["Ga", 0.3325, 0.0012, 0.5179], ["Ga", 0.1665, 0.1661, 0.5181], ["Ga", 0.3323, 0.4972, 0.5174], ["Ga", 0.5015, 0.8331, 0.5163], ["Ga", 0.5018, 0.3326, 0.518], ["Ga", 0.6682, 0.666, 0.5171], ["Ga", 0.8342, 0.0001, 0.5171], ["Ga", 0.6679, 0.168, 0.5165], ["Ga", 0.8321, 0.4987, 0.5187], ["Ga", 0.0005, 0.8342, 0.5186], ["Ga", 0.0, 0.3346, 0.5177], ["N", 0.0, 0.5, 0.5043], ["N", 0.1667, 0.8333, 0.5043], ["N", 0.0, 0.0, 0.5043], ["N", 0.1667, 0.3333, 0.5043], ["N", 0.3333, 0.6667, 0.5043], ["N", 0.3333, 0.1667, 0.5043], ["N", 0.5, 0.5, 0.5043], ["N", 0.6667, 0.8333, 0.5043], ["N", 0.5, 0.0, 0.5043], ["N", 0.6667, 0.3333, 0.5043], ["N", 0.8333, 0.6667, 0.5043], ["N", 0.8333, 0.1667, 0.5043], ["Ga", 0.0, 0.5, 0.4646], ["Ga", 0.1667, 0.8333, 0.4646], ["Ga", 0.0, 0.0, 0.4646], ["Ga", 0.1667, 0.3333, 0.4646], ["Ga", 0.3333, 0.6667, 0.4646], ["Ga", 0.3333, 0.1667, 0.4646], ["Ga", 0.5, 0.5, 0.4646], ["Ga", 0.6667, 0.8333, 0.4646], ["Ga", 0.5, 0.0, 0.4646], ["Ga", 0.6667, 0.3333, 0.4646], ["Ga", 0.8333, 0.6667, 0.4646], ["Ga", 0.8333, 0.1667, 0.4646], ["N", 0.1667, 0.6667, 0.4516], ["N", 0.3333, 1.0, 0.4516], ["N", 0.1667, 0.1667, 0.4516], ["N", 0.3333, 0.5, 0.4516], ["N", 0.5, 0.8333, 0.4516], ["N", 0.5, 0.3333, 0.4516], ["N", 0.6667, 0.6667, 0.4516], ["N", 0.8333, 1.0, 0.4516], ["N", 0.6667, 0.1667, 0.4516], ["N", 0.8333, 0.5, 0.4516], ["N", 0.0, 0.8333, 0.4516], ["N", 1.0, 0.3333, 0.4516], ["Ga", 0.1667, 0.6667, 0.4118], ["Ga", 0.3333, 1.0, 0.4118], ["Ga", 0.1667, 0.1667, 0.4118], ["Ga", 0.3333, 0.5, 0.4118], ["Ga", 0.5, 0.8333, 0.4118], ["Ga", 0.5, 0.3333, 0.4118], ["Ga", 0.6667, 0.6667, 0.4118], ["Ga", 0.8333, 1.0, 0.4118], ["Ga", 0.6667, 0.1667, 0.4118], ["Ga", 0.8333, 0.5, 0.4118], ["Ga", 0.0, 0.8333, 0.4118], ["Ga", 1.0, 0.3333, 0.4118], ["N", 0.0, 0.5, 0.3988], ["N", 0.1667, 0.8333, 0.3988], ["N", 0.0, 0.0, 0.3988], ["N", 0.1667, 0.3333, 0.3988], ["N", 0.3333, 0.6667, 0.3988], ["N", 0.3333, 0.1667, 0.3988], ["N", 0.5, 0.5, 0.3988], ["N", 0.6667, 0.8333, 0.3988], ["N", 0.5, 0.0, 0.3988], ["N", 0.6667, 0.3333, 0.3988], ["N", 0.8333, 0.6667, 0.3988], ["N", 0.8333, 0.1667, 0.3988], ["Ga", 0.0, 0.5, 0.359], ["Ga", 0.1667, 0.8333, 0.359], ["Ga", 0.0, 0.0, 0.359], ["Ga", 0.1667, 0.3333, 0.359], ["Ga", 0.3333, 0.6667, 0.359], ["Ga", 0.3333, 0.1667, 0.359], ["Ga", 0.5, 0.5, 0.359], ["Ga", 0.6667, 0.8333, 0.359], ["Ga", 0.5, 0.0, 0.359], ["Ga", 0.6667, 0.3333, 0.359], ["Ga", 0.8333, 0.6667, 0.359], ["Ga", 0.8333, 0.1667, 0.359], ["N", 0.1667, 0.6667, 0.346], ["N", 0.3333, 1.0, 0.346], ["N", 0.1667, 0.1667, 0.346], ["N", 0.3333, 0.5, 0.346], ["N", 0.5, 0.8333, 0.346], ["N", 0.5, 0.3333, 0.346], ["N", 0.6667, 0.6667, 0.346], ["N", 0.8333, 1.0, 0.346], ["N", 0.6667, 0.1667, 0.346], ["N", 0.8333, 0.5, 0.346], ["N", 0.0, 0.8333, 0.346], ["N", 1.0, 0.3333, 0.346], ["H", 0.3333, 1.0, 0.3253], ["H", 0.1667, 0.1667, 0.3253], ["H", 0.3333, 0.5, 0.3253], ["H", 0.5, 0.8333, 0.3253], ["H", 0.6667, 0.6667, 0.3253], ["H", 0.6667, 0.1667, 0.3253], ["H", 0.8333, 0.5, 0.3253], ["H", 0.0, 0.8333, 0.3253], ["H", 1.0, 0.3333, 0.3253], ["Ga", 0.9979, 0.5015, 0.0017], ["Ga", 0.1677, 0.8328, 0.006], ["Ga", 0.9988, 0.9999, 0.0023], ["Ga", 0.1604, 0.3274, 0.9995], ["Ga", 0.3314, 0.6711, 0.0011], ["Ga", 0.3296, 0.1656, 0.999], ["Ga", 0.4965, 0.4986, 0.9973], ["Ga", 0.6663, 0.8371, 0.0025], ["Ga", 0.5026, 0.0016, 0.9978], ["Ga", 0.6672, 0.3393, 0.0002], ["Ga", 0.8325, 0.6671, 0.9997], ["Ga", 0.8293, 0.1701, 0.9987], ["N", 0.1634, 0.6653, 0.0148], ["N", 0.3358, 0.0012, 0.0121], ["N", 0.1655, 0.1649, 0.0143], ["N", 0.3295, 0.4995, 0.011], ["N", 0.4985, 0.8365, 0.0138], ["N", 0.4963, 0.3335, 0.0117], ["N", 0.6628, 0.6653, 0.012], ["N", 0.8367, 0.0074, 0.0136], ["N", 0.6659, 0.1696, 0.0126], ["N", 0.8333, 0.5055, 0.0144], ["N", 0.0004, 0.8342, 0.0138], ["N", 0.9968, 0.3318, 0.0127], ["Ga", 0.166, 0.6652, 0.0541], ["Ga", 0.3359, 0.0021, 0.0528], ["Ga", 0.167, 0.1668, 0.0532], ["Ga", 0.333, 0.4995, 0.0519], ["Ga", 0.4996, 0.8345, 0.053], ["Ga", 0.4997, 0.3337, 0.052], ["Ga", 0.6656, 0.6655, 0.0523], ["Ga", 0.8342, 0.0023, 0.0532], ["Ga", 0.667, 0.1671, 0.0524], ["Ga", 0.8332, 0.5008, 0.0532], ["Ga", 0.9987, 0.833, 0.0537], ["Ga", 0.9992, 0.3321, 0.0526], ["N", 0.0, 0.5, 0.0658], ["N", 0.1667, 0.8333, 0.0658], ["N", 0.0, 0.0, 0.0658], ["N", 0.1667, 0.3333, 0.0658], ["N", 0.3333, 0.6667, 0.0658], ["N", 0.3333, 0.1667, 0.0658], ["N", 0.5, 0.5, 0.0658], ["N", 0.6667, 0.8333, 0.0658], ["N", 0.5, 0.0, 0.0658], ["N", 0.6667, 0.3333, 0.0658], ["N", 0.8333, 0.6667, 0.0658], ["N", 0.8333, 0.1667, 0.0658], ["Ga", 0.0, 0.5, 0.1055], ["Ga", 0.1667, 0.8333, 0.1055], ["Ga", 0.0, 0.0, 0.1055], ["Ga", 0.1667, 0.3333, 0.1055], ["Ga", 0.3333, 0.6667, 0.1055], ["Ga", 0.3333, 0.1667, 0.1055], ["Ga", 0.5, 0.5, 0.1055], ["Ga", 0.6667, 0.8333, 0.1055], ["Ga", 0.5, 0.0, 0.1055], ["Ga", 0.6667, 0.3333, 0.1055], ["Ga", 0.8333, 0.6667, 0.1055], ["Ga", 0.8333, 0.1667, 0.1055], ["N", 0.1667, 0.6667, 0.1186], ["N", 0.3333, 1.0, 0.1186], ["N", 0.1667, 0.1667, 0.1186], ["N", 0.3333, 0.5, 0.1186], ["N", 0.5, 0.8333, 0.1186], ["N", 0.5, 0.3333, 0.1186], ["N", 0.6667, 0.6667, 0.1186], ["N", 0.8333, 1.0, 0.1186], ["N", 0.6667, 0.1667, 0.1186], ["N", 0.8333, 0.5, 0.1186], ["N", 0.0, 0.8333, 0.1186], ["N", 1.0, 0.3333, 0.1186], ["Ga", 0.1667, 0.6667, 0.1583], ["Ga", 0.3333, 1.0, 0.1583], ["Ga", 0.1667, 0.1667, 0.1583], ["Ga", 0.3333, 0.5, 0.1583], ["Ga", 0.5, 0.8333, 0.1583], ["Ga", 0.5, 0.3333, 0.1583], ["Ga", 0.6667, 0.6667, 0.1583], ["Ga", 0.8333, 1.0, 0.1583], ["Ga", 0.6667, 0.1667, 0.1583], ["Ga", 0.8333, 0.5, 0.1583], ["Ga", 0.0, 0.8333, 0.1583], ["Ga", 1.0, 0.3333, 0.1583], ["N", 0.0, 0.5, 0.1713], ["N", 0.1667, 0.8333, 0.1713], ["N", 0.0, 0.0, 0.1713], ["N", 0.1667, 0.3333, 0.1713], ["N", 0.3333, 0.6667, 0.1713], ["N", 0.3333, 0.1667, 0.1713], ["N", 0.5, 0.5, 0.1713], ["N", 0.6667, 0.8333, 0.1713], ["N", 0.5, 0.0, 0.1713], ["N", 0.6667, 0.3333, 0.1713], ["N", 0.8333, 0.6667, 0.1713], ["N", 0.8333, 0.1667, 0.1713], ["Ga", 0.0, 0.5, 0.2111], ["Ga", 0.1667, 0.8333, 0.2111], ["Ga", 0.0, 0.0, 0.2111], ["Ga", 0.1667, 0.3333, 0.2111], ["Ga", 0.3333, 0.6667, 0.2111], ["Ga", 0.3333, 0.1667, 0.2111], ["Ga", 0.5, 0.5, 0.2111], ["Ga", 0.6667, 0.8333, 0.2111], ["Ga", 0.5, 0.0, 0.2111], ["Ga", 0.6667, 0.3333, 0.2111], ["Ga", 0.8333, 0.6667, 0.2111], ["Ga", 0.8333, 0.1667, 0.2111], ["N", 0.1667, 0.6667, 0.2241], ["N", 0.3333, 1.0, 0.2241], ["N", 0.1667, 0.1667, 0.2241], ["N", 0.3333, 0.5, 0.2241], ["N", 0.5, 0.8333, 0.2241], ["N", 0.5, 0.3333, 0.2241], ["N", 0.6667, 0.6667, 0.2241], ["N", 0.8333, 1.0, 0.2241], ["N", 0.6667, 0.1667, 0.2241], ["N", 0.8333, 0.5, 0.2241], ["N", 0.0, 0.8333, 0.2241], ["N", 1.0, 0.3333, 0.2241], ["H", 0.3333, 1.0, 0.2448], ["H", 0.1667, 0.1667, 0.2448], ["H", 0.3333, 0.5, 0.2448], ["H", 0.5, 0.8333, 0.2448], ["H", 0.6667, 0.6667, 0.2448], ["H", 0.6667, 0.1667, 0.2448], ["H", 0.8333, 0.5, 0.2448], ["H", 0.0, 0.8333, 0.2448], ["H", 1.0, 0.3333, 0.2448], ["O", 0.4299, 0.9955, 0.8075], ["Si", 0.6089, 0.6875, 0.6235], ["O", 0.6381, 0.3117, 0.8224], ["O", 0.4144, 0.4955, 0.6931], ["O", 0.2815, 0.2363, 0.7537], ["O", 0.2787, 0.5362, 0.9292], ["O", 0.9889, 0.4921, 0.9651], ["Si", 0.6007, 0.3872, 0.7982], ["Si", 0.7169, 0.3409, 0.8987], ["O", 0.7064, 0.3904, 0.9648], ["Si", 0.9063, 0.6178, 0.8008], ["O", 0.5824, 0.6167, 0.9006], ["Si", 0.6425, 0.1118, 0.9395], ["O", 0.6619, 0.2557, 0.6077], ["Si", 0.6626, 0.859, 0.7019], ["O", 0.1636, 0.0076, 0.7237], ["O", 0.6733, 0.6481, 0.649], ["O", 0.9834, 0.9069, 0.8691], ["Si", 0.9881, 0.937, 0.7982], ["Si", 0.4236, 0.3713, 0.6267], ["Si", 0.2106, 0.203, 0.8912], ["O", 0.0334, 0.1545, 0.7282], ["O", 0.3513, 0.8364, 0.6472], ["Si", 0.5194, 0.5526, 0.8279], ["O", 0.659, 0.5031, 0.6917], ["Si", 0.6725, 0.8468, 0.8122], ["O", 0.2215, 0.8996, 0.6087], ["O", 0.9587, 0.1539, 0.652], ["O", 0.0075, 0.9881, 0.9623], ["O", 0.3392, 0.3511, 0.9018], ["O", 0.3875, 0.9031, 0.8695], ["O", 0.6712, 0.0031, 0.9224], ["Nb", 0.3043, 0.0685, 0.6976], ["O", 0.6421, 0.712, 0.7134], ["O", 0.5222, 0.4663, 0.7381], ["O", 0.0936, 0.1876, 0.8686], ["Si", 0.4885, 0.9534, 0.7331], ["O", 0.9351, 0.5729, 0.8317], ["Si", 0.1477, 0.1446, 0.9515], ["O", 0.3812, 0.5297, 0.8437], ["O", 0.0725, 0.7143, 0.6452], ["O", 0.9899, 0.5076, 0.6095], ["O", 0.5326, 0.2953, 0.7719], ["O", 0.6461, 0.107, 0.8457], ["O", 0.7163, 0.7972, 0.6024], ["O", 0.5479, 0.8257, 0.6784], ["O", 0.1124, 0.7649, 0.8793], ["O", 0.6884, 0.9046, 0.9686], ["Si", 0.279, 0.5945, 0.8414], ["Si", 0.6658, 0.8712, 0.937], ["Si", 0.56, 0.5461, 0.7089], ["O", 0.5488, 0.9821, 0.6004], ["O", 0.637, 0.5765, 0.8509], ["O", 0.8247, 0.1468, 0.6069], ["Si", 0.6729, 0.5677, 0.8817], ["O", 0.1384, 0.3457, 0.6867], ["Nb", 0.4336, 0.5095, 0.9241], ["O", 0.8459, 0.2363, 0.6994], ["O", 0.2853, 0.2192, 0.6843], ["O", 0.5054, 0.7386, 0.9329], ["O", 0.3124, 0.7272, 0.9674], ["O", 0.5091, 0.5254, 0.6078], ["O", 0.837, 0.6562, 0.8875], ["O", 0.1358, 0.4878, 0.8265], ["O", 0.4814, 0.414, 0.8115], ["Si", 0.491, 0.9627, 0.7799], ["O", 0.7955, 0.2198, 0.9568], ["O", 0.8211, 0.5114, 0.6505], ["Si", 0.1005, 0.0519, 0.8551], ["O", 0.2481, 0.1008, 0.873], ["O", 0.5885, 0.6809, 0.8067], ["O", 0.4527, 0.2109, 0.7206], ["O", 0.1237, 0.2653, 0.9642], ["Nb", 0.4942, 0.9289, 0.8371], ["O", 0.5467, 0.3757, 0.6451], ["Si", 0.9895, 0.7925, 0.8884], ["O", 0.398, 0.9626, 0.7087], ["Si", 0.2584, 0.769, 0.8836], ["O", 0.7779, 0.3361, 0.8698], ["O", 0.8761, 0.3118, 0.8224], ["O", 0.3908, 0.8422, 0.7584], ["Si", 0.9142, 0.839, 0.9431], ["O", 0.8564, 0.7124, 0.9639], ["O", 0.0499, 0.016, 0.7706], ["Si", 0.6634, 0.1156, 0.6172], ["O", 0.6226, 0.4141, 0.8945], ["O", 0.3542, 0.7399, 0.8256], ["O", 0.8501, 0.4257, 0.9192], ["O", 0.7428, 0.5372, 0.7928], ["O", 0.6016, 0.9264, 0.7964], ["O", 0.5042, 0.7448, 0.6302], ["Si", 0.9801, 0.1606, 0.6202], ["O", 0.2373, 0.9713, 0.6637], ["Si", 0.1294, 0.1092, 0.7436], ["Si", 0.9916, 0.474, 0.8167], ["O", 0.4826, 0.4908, 0.9591], ["O", 0.3538, 0.246, 0.6058], ["O", 0.8737, 0.6652, 0.6073], ["O", 0.6184, 0.1989, 0.916], ["O", 0.6253, 0.0379, 0.6467], ["O", 0.9745, 0.7837, 0.7981], ["O", 0.2851, 0.1472, 0.963], ["O", 0.1014, 0.304, 0.6068], ["Si", 0.7354, 0.2698, 0.8393], ["O", 0.8206, 0.9651, 0.6938], ["O", 0.5639, 0.081, 0.7567], ["O", 0.8357, 0.9172, 0.8058], ["O", 0.6275, 0.8634, 0.843], ["O", 0.2914, 0.7794, 0.9162], ["O", 0.0187, 0.8394, 0.9205], ["Si", 0.2191, 0.8565, 0.6403], ["O", 0.13, 0.1322, 0.9194], ["O", 0.9904, 0.0318, 0.6074], ["O", 0.7893, 0.8451, 0.9269], ["O", 0.5198, 0.0405, 0.9615], ["O", 0.0936, 0.0322, 0.8231], ["O", 0.247, 0.6257, 0.8724], ["Nb", 0.9529, 0.1715, 0.6922], ["Si", 0.3384, 0.7009, 0.9368], ["Si", 0.5083, 0.8674, 0.6499], ["O", 0.9864, 0.5393, 0.7869], ["Si", 0.6808, 0.5096, 0.6593], ["O", 0.3173, 0.3925, 0.6454], ["Si", 0.8412, 0.3933, 0.9511], ["Si", 0.2847, 0.3653, 0.6779], ["O", 0.6111, 0.9224, 0.726], ["Si", 0.9407, 0.5985, 0.6275], ["Si", 0.4462, 0.3013, 0.7454]]}, "definitions": "The barrier for holes is the channel's valence edge less the insulator's, and that for electrons is the insulator's conduction edge less the channel's. By our own rule, the glass's valence edge passes over one filled level for every 20 anions, which in oxides usually puts it 0.2 to 0.7 eV under the highest, and with nitrogen can put it further. Its conduction edge passes over up to as many empty levels that are spread over fewer than ten atoms.", "run_times": ["r²SCAN and HSE06 on the channel's crystal (4 atoms): 11 s on 16 vCPUs (Intel Xeon).", "melt, quench and vibrations of the glass with PET-MAD, 6 runs (113 atoms): 2,603 to 3,051 s each on 4 vCPUs (AMD EPYC).", "r²SCAN relaxation of the glass in the DFT code, 6 runs (113 atoms): 96 to 999 s each on 16 vCPUs (AMD EPYC, Intel Xeon).", "levels of the glass in the DFT code, once with HSE06 and twice with dielectric-dependent PBE0, 6 runs (113 atoms): 192 to 512 s each on 16 vCPUs (AMD EPYC, Intel Xeon).", "melt and quench of the insulator on the channel with PET-MAD, 10 runs (296 atoms): 634 to 1,875 s each on 16 vCPUs (AMD EPYC, Intel Xeon).", "r²SCAN relaxation of the stack in the DFT code, 10 runs (386 atoms): 375 to 1,312 s each on 16 vCPUs (AMD EPYC, Intel Xeon)."]}